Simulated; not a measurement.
{"formula": "LaRhS3", "space_group": "Pnma", "property": "surface energy and band edges", "of": {"face": "(1 0 1)", "termination": "S, with La at 0.67 Å beneath it as cut"}, "method": {"name": "r²SCAN on a slab, with HSE06 for the band edges that are marked so", "program": "dft", "known_error": "In our tests on ten faces, ionisation energies were on average 0.4 eV off in HSE06 and 0.8 in r²SCAN, and up to 1.1 and 1.7 too low (MgO), and seven faces' affinities 0.3 and 0.4 eV off on average, and up to 0.9 and 1.2; the surface energy is untested."}, "notes": ["The band edges are the crystal's own, and leave out the face's states in the gap.", "The cut isn't flat, but goes round some atoms.", "The slab is bare and stoichiometric. A learned potential (PET-OMat) chose its cut and starting positions, from which r²SCAN relaxed it, with its middle held. A reconstruction may have been missed."], "caution": "Some of these results are doubtful; see the notes after them.", "structure": {"cell": {"a": 7.827, "b": 3.829, "c": 13.073}, "sites": [["La", "4c", 0.0987, 0.25, 0.1708], ["Rh", "4c", 0.3307, 0.25, 0.9498], ["S", "4c", -0.002, 0.25, 0.4006], ["S", "4c", 0.1849, 0.25, 0.7879], ["S", "4c", 0.3395, 0.25, 0.5013]], "relaxed_in": "r²SCAN", "starting_structure": "a calculated one from the Alexandria database", "slab": {"atoms": 60, "thickness_A": 20.1, "surface_cell": {"a": 3.83, "b": 15.24, "gamma": 90.0}}}, "values": {"surface_energy_J_per_m2": 0.94, "ionisation_energy_eV": 5.34, "electron_affinity_eV": 4.47, "ionisation_energy_hse06_eV": 5.58, "electron_affinity_hse06_eV": 4.3, "gap_at_face_eV": 0.55, "filled_surface_states_above_valence_top_eV": 0.32, "tensile_surface_stress_averaged_over_directions_N_per_m": 1.6, "outer_atoms_move_out_from_slab_middle_A": {"S": -0.07}}, "ground_state": {"method": "r²SCAN", "program": "dft", "energy_above_hull_meV_per_atom": 8, "magnetic_order": "none"}, "notes_on_the_results": {"notes": ["Those differ slightly, which adds to the error of any difference between the runs, and can by itself fail a check.", "The band edges in HSE06 rest on its gap for the crystal, of 1.28 eV. In our tests on eight semiconductors of Ru or Ir, HSE06's gaps were 0.3 eV wider than measured on average, and r²SCAN's were the nearer in six.", "The surface stress isn't converged with thickness: a thinner slab gives 1.3 N/m.", "The cut breaks 20.6 La–S (2.97 to 3.26 Å) bonds per nm², besides 3.4 La–Rh (3.41 Å) contacts, for the two new faces together.", "The remaining notes are on the crystal's structure and ground state.", "At its size, the gap in r²SCAN is typically 20 to 40% too narrow, by our tests, and can be under half the real one."]}, "run_times": {"this_property": ["The learned potential PET-OMat, first guess at the structure, which DFT may not use (20 atoms): 8 s on 4 vCPUs (Intel Xeon).", "The learned potential PET-OMat, screening and relaxations of candidate slabs, 3 runs (at most 128 atoms): from 54 s (1 face) to 8.0 min (15 faces) on 16 vCPUs (AMD EPYC), summing to 10 min.", "r²SCAN relaxation in a fixed cell, 2 runs (cell with vacuum): 69 s (20 atoms, 18 k-points, 6 steps) and 85 s (40 atoms, 12 k-points, 4 steps) on 4 vCPUs (Intel Xeon).", "r²SCAN relaxation in a fixed cell, 4 runs (cell with vacuum): from 24 s (60 atoms, 12 k-points, 4 steps) to 1.9 min (60 atoms, 12 k-points, 7 steps) on 16 vCPUs, summing to 4.8 min.", "r²SCAN single point, 6 runs: from 23 s (20 atoms, 96 k-points) to 71 s (20 atoms, 32 k-points, cell with vacuum) on 4 vCPUs, summing to 3.9 min.", "r²SCAN single point, 6 runs (cell with vacuum): from 14 s (40 atoms, 10 k-points) to 65 s (60 atoms, 16 k-points) on 16 vCPUs (Intel Xeon), summing to 4.0 min.", "r²SCAN single point with band energies, 3 runs (cell with vacuum): from 1.7 min (40 atoms, 32 k-points, bands at 26 k-points) to 2.2 min (60 atoms, 16 k-points, bands at 21 k-points) on 16 vCPUs (Intel Xeon), summing to 6.1 min.", "r²SCAN single point with band energies, 2 runs (20 atoms, bands at 1 k-point): 35 s (42 k-points) and 44 s (64 k-points) on 4 vCPUs (Intel Xeon).", "HSE06 single point with band energies (20 atoms, 42 k-points, bands at 2 k-points): 83 s on 16 vCPUs (Intel Xeon).", "HSE06 single point (20 atoms, 42 k-points): 6.7 min on 16 vCPUs (AMD EPYC).", "HSE06 single point, 3 runs (cell with vacuum): from 87 s (20 atoms, 15 k-points) to 4.0 min (40 atoms, 10 k-points) on 16 vCPUs (Intel Xeon), summing to 9.3 min.", "Together these used 12 vCPU-hours.", "These runs were for 3 cuts of its faces together."]}}